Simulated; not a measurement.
{"formula": "RbAuSe2S", "space_group": "C2/c", "property": "relaxed structure and formation energy", "method": {"name": "r²SCAN+rVV10", "program": "dft"}, "notes": ["The values with spin–orbit coupling rest on a further run, with no atom moved. All the others leave it out.", "The hull is built from a list of measured and predicted phases of these elements, in the same method. Most of those were relaxed by a learned potential and then loosely by DFT, which in a few left the potential's cell as it was.", "In our tests the cohesive energies of 22 transition metals missed by 0.4 eV per atom on average, and a compound carries its elements' errors in proportion.", "The formation energy is relative to bcc Rb, fcc Au, trigonal Se and orthorhombic S₈.", "Our list of phases has no other structure of this formula, so none was compared.", "The gap in r²SCAN+rVV10 is typically 20 to 30% too narrow, by our tests."], "values": {"formation_energy_eV_per_atom": -0.494, "energy_above_hull_meV_per_atom": 62, "cohesive_energy_eV_per_atom": 3.12, "band_gap_eV": 1.55, "gap_is_direct": false, "least_direct_gap_eV": 1.72, "density_g_per_cm3": 5.42, "volume_Å3_per_atom": 28.95, "magnetic_order": "none", "formation_energy_with_spin_orbit_eV_per_atom": -0.487, "band_gap_with_spin_orbit_eV": 1.53, "least_direct_gap_with_spin_orbit_eV": 1.68, "dimensions_of_bonding": 3, "is_polar": false, "nearest_neighbours_Å": {"Se–S": 2.27, "Au–Se": 2.42, "Rb–Se": 3.39}, "neighbours": {"Rb": "4 Se (2 at 3.39 and 2 at 3.55 Å), 1 Au at 3.40 Å and 4 S (2 at 3.70 and 2 at 3.79 Å) [2 more Se at 4.02 Å]", "Au": "4 Se (2 at 2.42 and 2 at 3.03 Å, the nearest two 171° apart) [AuSe₄, with angles of 83, 103, 106 and 171°]", "Se": "1 S at 2.27 Å, 2 Au at 2.42 and 3.03 Å and 2 Rb at 3.39 and 3.55 Å", "S": "2 Se at 2.27 Å (106° apart) and 4 Rb (2 at 3.70 and 2 at 3.79 Å)"}, "lowest_mixture_of_other_formulas": [{"formula": "RbAuSe2", "space_group": "P4/mbm", "share_of_atoms": 0.64, "formation_energy_eV_per_atom": -0.691, "structure_is_by_analogy": true}, {"formula": "RbAuS5", "space_group": "Ibam", "share_of_atoms": 0.28, "formation_energy_eV_per_atom": -0.408, "structure_is_by_analogy": true}, {"formula": "Se", "share_of_atoms": 0.08}], "energy_above_that_mixture_meV_per_atom": 62}, "structure": {"cell": {"a": 6.408, "b": 12.514, "c": 7.55, "beta": 107.02}, "sites": [["Rb", "4e", 0, 0.1627, 0.25], ["Au", "4e", 0, 0.4345, 0.25], ["Se", "8f", 0.246, 0.4194, 0.0621], ["S", "4e", 0, 0.8104, 0.25]], "relaxed_in": "r²SCAN+rVV10", "before_relaxation": {"source": "a calculated one, made by putting other elements into a structure from the Materials Project or the Crystallography Open Database and relaxing it with the learned potential PET-OMat", "space_group": "C2/c", "cell": {"a": 6.721, "b": 13.438, "c": 7.536, "beta": 107.91}, "sites": [["Rb", "4e", 0, 0.1539, 0.25], ["Au", "4e", 0, 0.423, 0.25], ["Se", "8f", 0.2426, 0.4174, 0.0679], ["S", "4e", 0, 0.8185, 0.25]]}}, "notes_on_the_results": {"notes": ["DFT reaches this structure both by itself and after a learned potential has taken the relaxation's first steps. No distortion of lower symmetry was looked for, except any that an order of spins or orbitals brings, so the crystal may be unstable against one.", "No moments survive from a start with parallel spins.", "The band gap is indirect, from a point near k = (0.4, 1, −0.4) to the zone-boundary point k = (0, 1, 0). The least direct gap lies at a point near k = (0.4, 1, −0.4). Here k is in the reciprocal axes of the conventional cell."], "on_the_method": {"known_error": "On compounds with a large volume per atom in our tests, it missed measured formation enthalpies by 0.06 eV per atom and volumes by 1.7% on average. Its competing phases and elements may have used any of our builds. Put on one zero, their energies agreed within 0.13 meV per atom in nine of ten, but about one magnetic run in fifty ended in another state."}}, "run_times": {"relaxation_and_ground_state": ["The learned potential PET-MAD, first guess at the structure, which DFT may not use (10 atoms): 11 s on 4 vCPUs (AMD EPYC).", "r²SCAN+rVV10 single point, 3 runs (10 atoms): from 4 s (3×3×3 k-mesh) to 8 s (40 k-points, spin-polarised) on 4 vCPUs (AMD EPYC), summing to 20 s.", "r²SCAN+rVV10 single point (10 atoms, 180 k-points): 5 s on 16 vCPUs (AMD EPYC).", "r²SCAN+rVV10 relaxation, 2 runs (10 atoms): 5 s (3×3×3 k-mesh, 6 steps) and 42 s (40 k-points, 8 steps) on 16 vCPUs.", "r²SCAN+rVV10 relaxation (10 atoms, 3×3×3 k-mesh, 2 steps): 8 s on 4 vCPUs (AMD EPYC).", "r²SCAN+rVV10 single point with band energies, 2 runs (10 atoms, 40 k-points): 4 s (bands at 40 k-points) and 12 s (bands at 93 k-points) on 16 vCPUs.", "r²SCAN+rVV10 single point with band energies, 2 runs (10 atoms, 40 k-points, bands at 15 k-points): 6 to 8 s each on 4 vCPUs (AMD EPYC).", "r²SCAN+rVV10+SOC single point with band energies (10 atoms, 3×3×3 k-mesh, bands at 13 k-points): 7 s on 16 vCPUs (AMD EPYC).", "Together these used 24 vCPU-minutes."]}}